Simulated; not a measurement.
{"material": "amorphous Zr₃₄La₃₁Mg₂₄Hf₁₁ oxynitride with 12% N", "nominal_atomic_percent": {"Hf": 4.38, "La": 12.33, "Mg": 9.55, "N": 7.23, "O": 53.0, "Zr": 13.52}, "how_its_cells_were_made": "The learned potential PET-MAD-S 1.6 cooled 6 melts of about 101 atoms (starting temperature 4200 to 4500 K) at 92 to 98 K/ps, with its pressure corrected to DFT's, to 45% of their starting temperature, and then to 300 K in a few ps. VASP, in r²SCAN+rVV10 without spin, then relaxed each glass's atoms and volume at 0 K. Springs kept the hot anions from pairing. So fast a quench leaves more disorder than a real glass has, and the composition may really crystallise or unmix.", "cell": "Number 4 of 6. One cell's values scatter about the glass's.", "atoms_in_the_cell": {"Hf": 5, "La": 11, "Mg": 9, "N": 7, "O": 51, "Zr": 13}, "structure": {"method": "A learned potential's quench, last relaxed in r²SCAN+rVV10 by our DFT code.", "cubic_cell_side_angstrom": 10.996, "positions_angstrom": {"Hf": [[2.69, 5.78, 6.4], [8.78, 9.06, 5.88], [2.66, 4.36, 3.5], [8.87, 2.07, 3.01], [0.43, 7.8, 7.2]], "La": [[3.38, 9.27, 6.3], [0.58, 9.11, 0.11], [3.4, 9.22, 2.46], [1.41, 1.78, 0.85], [5.69, 3.7, 5.48], [0.34, 0.13, 8.04], [0.14, 10.55, 3.98], [4.73, 3.44, 0.7], [7.76, 5.14, 10.44], [4.14, 10.49, 9.99], [10.93, 5.06, 1.52]], "Mg": [[10.54, 6.4, 9.61], [2.76, 6.24, 1.15], [0.54, 6.6, 4.37], [8.51, 8.89, 9.78], [8.67, 5.02, 4.01], [5.94, 0.24, 1.68], [4.97, 4.77, 8.59], [9.94, 3.18, 9.02], [5.93, 0.3, 6.89]], "N": [[1.41, 4.62, 5.14], [1.84, 7.53, 5.72], [7.15, 7.45, 10.05], [1.41, 6.0, 8.08], [10.64, 9.68, 6.33], [7.05, 5.73, 5.01], [6.98, 2.4, 7.33]], "O": [[6.01, 5.42, 0.85], [2.96, 2.58, 9.84], [4.9, 8.49, 4.57], [4.11, 6.87, 7.57], [1.88, 8.76, 8.5], [9.38, 4.16, 5.78], [1.81, 1.61, 5.93], [8.56, 2.43, 10.27], [1.66, 6.06, 2.8], [2.67, 8.06, 0.34], [8.98, 9.22, 3.92], [6.6, 5.62, 7.95], [9.38, 5.1, 8.61], [2.59, 0.16, 8.13], [4.33, 3.13, 3.59], [6.02, 3.64, 9.79], [7.46, 2.39, 4.43], [3.87, 3.99, 7.2], [5.33, 9.51, 1.04], [9.87, 6.41, 3.28], [2.43, 10.4, 4.31], [1.23, 6.1, 10.66], [10.11, 1.71, 4.65], [7.83, 10.88, 9.64], [4.36, 6.97, 2.18], [10.35, 1.09, 1.92], [9.13, 9.47, 0.64], [9.89, 7.02, 6.09], [0.21, 8.82, 2.38], [10.29, 8.28, 9.05], [4.66, 8.08, 9.82], [4.45, 1.28, 5.91], [4.97, 1.12, 8.47], [9.65, 6.65, 0.5], [2.36, 10.74, 0.68], [7.78, 10.81, 6.18], [10.02, 1.99, 7.44], [5.34, 9.52, 7.59], [10.86, 0.38, 10.33], [7.77, 7.9, 7.2], [0.23, 3.55, 10.52], [1.26, 3.13, 7.87], [5.51, 1.28, 0.07], [4.06, 5.53, 4.66], [7.11, 7.56, 2.37], [9.01, 3.89, 2.4], [7.73, 0.95, 1.82], [3.65, 5.32, 9.99], [2.57, 4.17, 1.36], [1.81, 2.38, 3.24], [4.42, 0.4, 2.84]], "Zr": [[1.84, 4.29, 9.5], [5.62, 6.85, 3.86], [2.82, 7.19, 9.4], [8.35, 5.76, 6.79], [3.21, 1.98, 7.61], [6.73, 1.81, 9.33], [6.01, 7.67, 8.26], [0.36, 3.07, 5.94], [8.42, 1.77, 6.16], [3.33, 1.31, 4.19], [9.01, 0.54, 0.2], [9.14, 8.02, 2.24], [5.82, 7.56, 0.62]]}}, "density": {"method": "The volume that VASP's r²SCAN+rVV10 gave after the learned potential's quench.", "known_error": "It was 4% from the measured density (root mean square) in 45 oxide glasses and dense films.", "g_per_cm3": 5.92}, "thermal_conductivity": {"method": "Calculated by the harmonic theory of Allen and Feldman, in r²SCAN+rVV10 without spin, by our plane-wave PAW DFT code. That relaxed the cell's atoms again at its volume, to 0.003 eV/Å, and found its force constants by perturbation theory, at 500 eV and Γ. They were interpolated to 4×4×4 wavevectors, with the long-ranged forces of the Born charges. A mode's diffusivity sums its couplings to the others by the heat flux, and we gave that sum's delta function a Gaussian's standard deviation of 1.1 meV, which is four spacings of the lower half of the modes. The modes have Bose–Einstein statistics, and the structure is frozen at every temperature. Anharmonicity, the long free paths of sound waves, any electrons' heat and a film's interfaces are left out.", "known_error": "It usually reads low, and it failed its check on films. For about 55 bulk oxide glasses at room temperature, it gave a median 0.8 of the measured value, and 0.65 to 1.1 for eight in ten. About a quarter of those were measured as diffusivities, which we multiplied by our own heat capacities. For 19 oxide and nitride films the median was 0.8 too, but that range was 0.5 to 1.6, and it predicted the changes between one laboratory's films no better than assuming none. In–Zn and In–Ga–Zn oxides read 0.45 to 0.75, and no oxide of Hf or Zr could be checked. Other temperatures are nearly unchecked, and the cold values can be much lower still, as Si₃N₄'s was at 100 K.", "at_300_k_w_per_m_k": 0.845, "along_x_y_and_z_at_300_k_w_per_m_k": [0.849, 0.849, 0.836], "by_temperature_w_per_m_k": {"100 K": 0.412, "150 K": 0.582, "200 K": 0.704, "250 K": 0.787, "300 K": 0.845, "400 K": 0.914, "500 K": 0.951, "600 K": 0.972}}, "dielectric_response": {"method": "Perturbation theory in r²SCAN+rVV10 by our DFT code, on a shifted 2×2×2 mesh, with the ions' part from the harmonic modes at Γ. One soft mode can dominate that part in a cell.", "known_error": "These weren't themselves checked against measurements. In 356 oxide cells both constants were a median 2% above those of a method in VASP, whose static constant erred by about 25% against measured oxides. That one was 1.6 to 1.8 times too high for five of nine films with much La or Zr, and only 0.4 to 0.6 of the four highest measured constants, those of Nb₂O₅, SrTa₂O₆, LaLuO₃ and a bismuth borate.", "electronic_dielectric_constant": 4.47, "static_dielectric_constant": 21.2, "mean_born_charges_e": {"Hf": 4.58, "La": 4.15, "Mg": 2.08, "N": -3.1, "O": -2.53, "Zr": 4.88}}, "run_times": ["r²SCAN+rVV10 relaxation, perturbation theory with a field and Allen–Feldman sums in our DFT code (96 atoms): 519 s on 16 vCPUs (AMD EPYC)."]}